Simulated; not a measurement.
{"formula": "NbFe2", "space_group": "P6_3/mmc", "property": "relaxed structure and ground state", "method": {"name": "RPBE", "program": "dft", "in_general": "The crystal is relaxed with density functional theory in a plane-wave PAW code, using RPBE, a GGA functional, with spin. DFT starts from a learned potential's guess (PET-MAD or PET-OMat) where that lies near the starting structure, and from the starting structure too where the guess goes far. A few collinear magnetic orders are tried wherever a moment survives, and the relaxation keeps the starting symmetry unless such an order lowers it. All this is at 0 K, for perfectly ordered crystals, without zero-point energy, spin–orbit coupling, a Hubbard U or long-range dispersion forces."}, "caution": "Some of these results are doubtful; see the notes after them.", "structure": {"cell": {"a": 4.835, "c": 7.986}, "sites": [["Nb", "4f", "1/3", "2/3", 0.0623], ["Fe", "2a", 0, 0, 0], ["Fe", "6h", 0.8307, 0.6614, 0.25]], "relaxed_in": "RPBE", "starting_structure": "a calculated one from the Materials Project", "before_relaxation": {"space_group": "P6_3/mmc", "cell": {"a": 4.777, "c": 8.078}, "sites": [["Nb", "4f", "1/3", "2/3", 0.0669], ["Fe", "2a", 0, 0, 0], ["Fe", "6h", 0.8297, 0.6594, 0.25]]}}, "values": {"volume_Å3_per_atom": 13.47, "density_g_per_cm3": 8.41, "formation_energy_eV_per_atom": -0.127, "band_gap_eV": 0.0, "magnetic_order": "ferrimagnetic", "net_spin_moment_μB_per_formula_unit": 1.12, "largest_atomic_spin_moment_μB": 1.83}, "notes_on_the_results": {"notes": ["Relaxed NbFe₂: space group P6_3/mmc, 12 atoms in the primitive cell, 13.47 Å³ per atom, 8.41 g/cm³", "Neighbours: Nb has 12 Fe (9 at 2.84 and 3 at 2.85 Å) and 4 Nb (3 at 2.96 and 1 at 3.00 Å). Fe1 has 6 Fe at 2.45 Å and 6 Nb at 2.84 Å [icosahedron]. Fe2 has 6 Fe (2 at 2.38, 2 at 2.45 and 2 at 2.46 Å) and 6 Nb (4 at 2.84 and 2 at 2.85 Å) [icosahedron].", "Formation energy: −0.127 eV per atom, from bcc Nb (space group Im-3m) and ferromagnetic bcc Fe (space group Im-3m).", "Magnetism: undecided, since the lowest states are too close to rank with confidence. One has opposed spins and no net moment, and the results here are for another, which is ferrimagnetic, with a net moment of 1.12 μB per formula unit (μ₀M = 0.322 T). Spins are parallel out to 2.38 Å, and opposed in half of the Fe1–Fe2 pairs at 2.45 Å and in none of the Fe2–Fe2 pairs at 2.46 Å. The moments within atomic spheres, whose radii are about 0.4 of each atom's shortest bond and so grow with it, are Nb 0.06 and −0.15; Fe1 1.82; Fe2 1.83 and −1.44 μB.", "This is the lowest state found from 31 collinear starts. On the structure relaxed from parallel spins, rougher runs with fewer k-points give the states these energies in meV per Fe, by the share of pairs that are opposed: this order (none of Fe2–Fe2 at 2.41 Å, half of Fe1–Fe2 at 2.43 Å, none of Fe1–Fe1 at 3.95 Å and half of Fe2–Fe2 at 4.20 Å), −11.2; none of Fe2–Fe2 at 2.41 Å, half of Fe1–Fe2 at 2.43 Å, all of Fe1–Fe1 at 3.95 Å and half of Fe2–Fe2 at 4.20 Å, −8.2; parallel, 0. With each relaxed and with the full k-points, this state lies 16.6 meV per Fe below parallel spins. The list leaves out further states, from +1.0 up.", "By our own fit to the orders' energies, the couplings compete. So a non-collinear order, which this search leaves out, may be lower.", "This order shifts atoms by up to 0.03 Å, which is averaged out in the structure above.", "Band gap (RPBE): none, so it is a metal. The density of states at the Fermi level, averaged over about 0.1 eV, is 1.12 per eV per atom. Its spin polarisation is 8%, in favour of the majority spin."], "on_the_method": {"caveats": ["By our own fit to the orders' energies, the couplings compete. So a non-collinear order, which this search leaves out, may be lower."]}}, "run_times": {"this_calculation": ["RPBE single point, 16 runs (12 atoms): from 6 s (245 k-points, light settings) to 55 s (245 k-points, spin-polarised, light settings) on 4 vCPUs, summing to 5.5 min.", "RPBE single point, 6 runs (spin-polarised): from 9 s (24 atoms, 160 k-points, light settings) to 48 s (12 atoms, 700 k-points) on 16 vCPUs, summing to 2.2 min.", "RPBE relaxation, 5 runs (spin-polarised): from 12 s (12 atoms, 320 k-points, 8 steps) to 44 s (12 atoms, 320 k-points, 6 steps) on 16 vCPUs, summing to 2.2 min.", "RPBE single point, 12 runs (spin-polarised, light settings): from 49 s (12 atoms, 245 k-points) to 11 min (24 atoms, 160 k-points) on 16 vCPUs, summing to 48 min.", "RPBE single point, 6 runs (12 atoms, spin-polarised, light settings): from 15 s to 2.1 min (both of those: 245 k-points) on 4 vCPUs (AMD EPYC), summing to 6.7 min.", "RPBE single point, with its SCF unconverged, 3 runs (12 atoms, 245 k-points, spin-polarised, light settings): 4.5 to 7.0 min each on 4 vCPUs (AMD EPYC), summing to 18 min.", "RPBE single point with band energies (12 atoms, 700 k-points, bands at 138 k-points, spin-polarised): 66 s on 16 vCPUs (Intel Xeon).", "Together these used 16 vCPU-hours."]}}